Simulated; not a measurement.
{"material": "amorphous Zr₂Al₂O₇", "defect": "Cr in place of Al", "method": "These results are calculated by density functional theory, in the hybrid HSE06 unless a key names another functional. The film is modelled by 6 periodic cells, with no surface, which were chosen from 8 for a low energy and a wide gap. First the learned potential PET-MAD-S 1.6 quenched them from the melt at about 60 K/ps, with springs to keep hot anions from pairing. r²SCAN then aged each by keeping whichever of over 100 local disturbances lowered it, and r²SCAN+rVV10 relaxed it to zero stress. Plain r²SCAN then relaxed its atoms once more. Each site is a random Al atom of a cell. The film only relaxes about the defect, and isn't melted or annealed with it, so an impurity that was there during growth may be bonded otherwise. Our plane-wave PAW DFT code relaxed each charge at fixed volume and spin, first in r²SCAN (500 eV) from distorted starts and from the neighbouring charges' structures, and then in HSE06 (450 eV) from the best of those, and at some sites also from the bond that two holes make in the cell with nothing added, at Γ. Spin–orbit coupling and zero-point motion are left out. Charged cells have Kumagai and Oba's correction, and vertical levels that of Gake et al., both in our own code, with the film's dielectric constants from perturbation theory in r²SCAN, at Γ in one to three of its cells. A carrier that is trapped away from the defect gets a point charge of its own, even in a neutral cell. Where such a neutral has one pair and no spin, the defect's point charge is shifted by the dipole of the ions' moves. With a distant carrier the correction is rough, and can be off by more than the error stated below.", "known_error": "In our tests, mostly on vacancies, H and main-group guests in oxides and nitrides, a site's thermodynamic level in HSE06 moved by 0.05 eV in VASP at the same structures (root mean square), by 0.2 in a cell four times as large, and by 0.2 with 60% more starts, which moved a mean of six sites by 0.1. Most hardly moved, and a few by 1 eV or more. Those starts moved HSE06's vertical levels by 0.4 eV, and formation energies in both HSE06 and r²SCAN by 0.2, apart from two sites in Si₃N₄. Where we compared them, HSE06's gaps of such cells lay from about 1.5 eV under measured ones (SiO₂ and AlN) to about 1 over (Nb₂O₅), so whether a level near an edge is in a real film's gap isn't settled.", "check_against_measurements": "In HSE06, eleven vertical levels in amorphous oxides were 0.9 eV from measured absorption, photoemission and detrapping energies (root mean square), which misses our bar of 0.6, though an absorption also has the attraction that these leave out. The error in a change was 1.2 eV, against 2.1 for predicting none. HSE06's thermodynamic levels in two silicate glasses failed against redox potentials in melts: under 80% of pairs were in order, and changes were worse than predicting none. A melt compensates each charge and these cells don't, and the errors follow the defect's charge, by about 1 eV for each unit.", "definitions": "A level is the Fermi level at which two relaxed charges are equal in energy, whatever barrier lies between them. A vertical level keeps the atoms of its first charge, and has no attraction between electron and hole. Each method's edges are its own highest filled and lowest empty levels of the same cell with nothing added. They can be tail states, and they and the film's own traps can lie on the miscoordinated atoms that a fast quench leaves. U is the level at which a charge gains an electron less that at which it loses one. It is given only at sites where every carrier is on or beside the defect, and the spin on the Cr changes in both steps with no bond between anions made or broken, so its mean needn't be the difference of the mean levels. A carrier counts as spread if under about half of it lies in a sphere of 15 atoms' volume. So small a cell can't hold a shallow, hydrogen-like state. A state with no unpaired electron is spin-restricted. Some vertical levels' final states were also tried with two unpaired electrons, of parallel or opposed spins, and the lowest that is on or beside the defect counts. Each method has its own state of each charge, which is the lowest that it found before any correction, except that one with a spread carrier has to be 0.7 eV lower to count, and one with a carrier trapped elsewhere 0.5 eV. Charges that weren't tried can be lower, as the film itself can trap further carriers. A bond is any contact within 0.45 Å of the covalent radii's sum that no third atom bridges at over 80°. But two cations, or two anions, that have two N or O neighbours in common count as bonded only if they share a filled orbital near the gap. Formation energies have the Fermi level at the method's own valence edge, and exchange atoms with bcc Cr and fcc Al. They leave out what the glass itself gained, where undoing the defect shows a gain. If the Cr held all the change, its formal valence would be the charge plus 3.", "charges_tried": ["+3", "+2", "+1", "0", "−1"], "sites": 6, "levels": [{"charges": "+3/+2", "above_valence_edge_in_hse06_ev": {"mean": 0.85, "standard_deviation": 0.33, "sites": 6}, "below_conduction_edge_in_hse06_ev": {"mean": 4.42, "standard_deviation": 0.4, "sites": 6}, "above_valence_edge_by_site_in_hse06_ev": [0.83, 1.0, 0.53, 1.42, 0.75, 0.56], "above_valence_edge_where_all_carriers_are_on_or_beside_the_defect_in_hse06_ev": {"mean": 0.56, "sites": 1}, "above_valence_edge_in_r2scan_ev": {"mean": 0.0, "standard_deviation": 0.38, "sites": 6}, "notes_on_hse06": ["At 3 of the 6 sites a carrier lies mainly on the film's atoms beyond the defect's first neighbours at charge +3, in a trap that the film has anyway or that the defect made.", "At 2 of the 6 sites a carrier lies mainly on the film's atoms beyond the defect's first neighbours at charge +3 and +2, in a trap that the film has anyway or that the defect made."]}, {"charges": "+2/+1", "above_valence_edge_in_hse06_ev": {"mean": 0.98, "standard_deviation": 0.24, "sites": 6}, "below_conduction_edge_in_hse06_ev": {"mean": 4.3, "standard_deviation": 0.34, "sites": 6}, "above_valence_edge_by_site_in_hse06_ev": [1.14, 0.96, 1.36, 0.69, 0.88, 0.82], "above_valence_edge_where_all_carriers_are_on_or_beside_the_defect_in_hse06_ev": {"mean": 0.9, "standard_deviation": 0.19, "sites": 4}, "above_valence_edge_in_r2scan_ev": {"mean": 0.37, "standard_deviation": 0.35, "sites": 6}, "notes_on_hse06": ["At 2 of the 6 sites a carrier lies mainly on the film's atoms beyond the defect's first neighbours at charge +2, in a trap that the film has anyway or that the defect made."]}, {"charges": "+1/0", "above_valence_edge_in_hse06_ev": {"mean": 1.59, "standard_deviation": 0.43, "sites": 6}, "below_conduction_edge_in_hse06_ev": {"mean": 3.68, "standard_deviation": 0.3, "sites": 6}, "above_valence_edge_by_site_in_hse06_ev": [1.85, 1.8, 1.02, 2.01, 1.05, 1.8], "above_valence_edge_in_r2scan_ev": {"mean": 1.17, "standard_deviation": 0.42, "sites": 6}}, {"charges": "0/−1", "above_valence_edge_in_hse06_ev": {"mean": 3.68, "standard_deviation": 0.33, "sites": 6}, "below_conduction_edge_in_hse06_ev": {"mean": 1.59, "standard_deviation": 0.2, "sites": 6}, "above_valence_edge_by_site_in_hse06_ev": [3.74, 3.94, 3.23, 3.72, 3.37, 4.1], "above_valence_edge_in_r2scan_ev": {"mean": 3.16, "standard_deviation": 0.33, "sites": 6}}, {"charges": "+3/+1", "above_valence_edge_in_hse06_ev": {"mean": 0.91, "standard_deviation": 0.14, "sites": 6}, "below_conduction_edge_in_hse06_ev": {"mean": 4.36, "standard_deviation": 0.27, "sites": 6}, "above_valence_edge_by_site_in_hse06_ev": [0.99, 0.98, 0.94, 1.06, 0.81, 0.69], "above_valence_edge_where_all_carriers_are_on_or_beside_the_defect_in_hse06_ev": {"mean": 0.69, "sites": 1}, "above_valence_edge_in_r2scan_ev": {"mean": 0.18, "standard_deviation": 0.19, "sites": 6}, "notes_on_hse06": ["At 5 of the 6 sites a carrier lies mainly on the film's atoms beyond the defect's first neighbours at charge +3, in a trap that the film has anyway or that the defect made."]}, {"charges": "+2/0", "above_valence_edge_in_hse06_ev": {"mean": 1.28, "standard_deviation": 0.18, "sites": 6}, "below_conduction_edge_in_hse06_ev": {"mean": 3.99, "standard_deviation": 0.12, "sites": 6}, "above_valence_edge_by_site_in_hse06_ev": [1.5, 1.38, 1.19, 1.35, 0.97, 1.31], "above_valence_edge_where_all_carriers_are_on_or_beside_the_defect_in_hse06_ev": {"mean": 1.38, "standard_deviation": 0.08, "sites": 4}, "above_valence_edge_in_r2scan_ev": {"mean": 0.77, "standard_deviation": 0.37, "sites": 6}, "notes_on_hse06": ["At 2 of the 6 sites a carrier lies mainly on the film's atoms beyond the defect's first neighbours at charge +2, in a trap that the film has anyway or that the defect made."]}], "vertical_levels": [{"from_charge": "+3", "to_charge": "+2", "above_valence_edge_in_hse06_ev": {"mean": 2.98, "sites": 1}, "below_conduction_edge_in_hse06_ev": {"mean": 2.46, "sites": 1}, "above_valence_edge_by_site_in_hse06_ev": [null, null, null, null, null, 2.98], "notes_on_hse06": ["At 5 of the 6 sites there is no value, as a carrier lay away from the defect, the orbital nearest the gap wasn't the defect's, the changed state wasn't found on it, or a calculation failed. Any mean leaves such sites out."]}, {"from_charge": "+2", "to_charge": "+3", "above_valence_edge_in_hse06_ev": {"mean": -0.41, "sites": 1}, "below_conduction_edge_in_hse06_ev": {"mean": 5.58, "sites": 1}, "above_valence_edge_by_site_in_hse06_ev": [null, null, null, -0.41, null, null], "notes_on_hse06": ["At 5 of the 6 sites there is no value, as a carrier lay away from the defect, the orbital nearest the gap wasn't the defect's, the changed state wasn't found on it, or a calculation failed. Any mean leaves such sites out.", "At 1 of the 6 sites it lies within the valence band."]}, {"from_charge": "+2", "to_charge": "+1", "above_valence_edge_in_hse06_ev": {"mean": 2.33, "standard_deviation": 0.22, "sites": 4}, "below_conduction_edge_in_hse06_ev": {"mean": 3.07, "standard_deviation": 0.33, "sites": 4}, "above_valence_edge_by_site_in_hse06_ev": [2.44, 2.19, null, 2.57, null, 2.1], "notes_on_hse06": ["At 2 of the 6 sites there is no value, as a carrier lay away from the defect, the orbital nearest the gap wasn't the defect's, the changed state wasn't found on it, or a calculation failed. Any mean leaves such sites out."]}, {"from_charge": "+1", "to_charge": "+2", "above_valence_edge_in_hse06_ev": {"mean": -0.24, "standard_deviation": 0.13, "sites": 3}, "below_conduction_edge_in_hse06_ev": {"mean": 5.72, "standard_deviation": 0.11, "sites": 3}, "above_valence_edge_by_site_in_hse06_ev": [-0.17, -0.17, null, null, null, -0.39], "notes_on_hse06": ["At 3 of the 6 sites it lies within the valence band.", "At 3 of the 6 sites there is no value, as a carrier lay away from the defect, the orbital nearest the gap wasn't the defect's, the changed state wasn't found on it, or a calculation failed. Any mean leaves such sites out."]}, {"from_charge": "+1", "to_charge": "0", "above_valence_edge_in_hse06_ev": {"mean": 3.12, "standard_deviation": 0.39, "sites": 6}, "below_conduction_edge_in_hse06_ev": {"mean": 2.15, "standard_deviation": 0.3, "sites": 6}, "above_valence_edge_by_site_in_hse06_ev": [3.3, 3.33, 2.56, 3.56, 2.72, 3.24]}, {"from_charge": "0", "to_charge": "+1", "above_valence_edge_in_hse06_ev": {"mean": 0.3, "standard_deviation": 0.36, "sites": 6}, "below_conduction_edge_in_hse06_ev": {"mean": 4.97, "standard_deviation": 0.22, "sites": 6}, "above_valence_edge_by_site_in_hse06_ev": [0.52, 0.57, -0.22, 0.54, -0.1, 0.51], "notes_on_hse06": ["At 2 of the 6 sites it lies within the valence band."]}, {"from_charge": "0", "to_charge": "−1", "above_valence_edge_in_hse06_ev": {"mean": 5.08, "standard_deviation": 0.38, "sites": 4}, "below_conduction_edge_in_hse06_ev": {"mean": 0.22, "standard_deviation": 0.3, "sites": 4}, "above_valence_edge_by_site_in_hse06_ev": [5.03, null, 4.64, 5.09, null, 5.56], "notes_on_hse06": ["At 2 of the 6 sites there is no value, as a carrier lay away from the defect, the orbital nearest the gap wasn't the defect's, the changed state wasn't found on it, or a calculation failed. Any mean leaves such sites out.", "At 1 of the 6 sites it lies within the conduction band."]}, {"from_charge": "−1", "to_charge": "0", "above_valence_edge_in_hse06_ev": {"mean": 2.1, "standard_deviation": 0.36, "sites": 6}, "below_conduction_edge_in_hse06_ev": {"mean": 3.18, "standard_deviation": 0.24, "sites": 6}, "above_valence_edge_by_site_in_hse06_ev": [2.27, 2.1, 1.72, 2.35, 1.62, 2.53]}], "u_by_charge_in_hse06_ev": {"+1": {"mean": 0.96, "standard_deviation": 0.26, "sites": 4}, "0": {"mean": 2.09, "standard_deviation": 0.24, "sites": 6}}, "states_in_hse06": [{"charge": "+3", "sites_by_where_its_carriers_lie": {"some trapped elsewhere in the film": 5, "on or beside the defect": 1}, "sites_where_it_is_the_lowest_of_the_charges_tried_somewhere_in_the_gap": 6, "sites_by_unpaired_electrons": {"2": 6}, "sites_by_element_with_most_spin": {"Cr": 6}, "sites_with_a_new_bond_between_anions": {"O–O": 6}, "the_guests_spin_and_bonds_are_of": "the 1 of these sites with no carrier elsewhere", "spin_on_the_added_Cr_where_the_state_has_unpaired_electrons": {"mean": 1.85, "sites": 1}, "bonds_of_the_added_Cr": {"O": {"mean_number": 5.0, "mean_length_angstrom": 1.83}}, "formation_energy_in_r2scan_ev": {"mean": 1.1, "standard_deviation": 0.64, "sites": 6}}, {"charge": "+2", "sites_by_where_its_carriers_lie": {"on or beside the defect": 4, "some trapped elsewhere in the film": 2}, "sites_where_it_is_the_lowest_of_the_charges_tried_somewhere_in_the_gap": 4, "sites_by_unpaired_electrons": {"1": 4, "3": 2}, "sites_by_element_with_most_spin": {"Cr": 6}, "sites_with_a_new_bond_between_anions": {"O–O": 2}, "the_guests_spin_and_bonds_are_of": "the 4 of these sites with no carrier elsewhere", "spin_on_the_added_Cr_where_the_state_has_unpaired_electrons": {"mean": 1.05, "standard_deviation": 0.06, "sites": 4}, "bonds_of_the_added_Cr": {"O": {"mean_number": 4.8, "mean_length_angstrom": 1.77}}, "formation_energy_in_r2scan_ev": {"mean": 1.1, "standard_deviation": 0.67, "sites": 6}}, {"charge": "+1", "sites_by_where_its_carriers_lie": {"on or beside the defect": 6}, "sites_where_it_is_the_lowest_of_the_charges_tried_somewhere_in_the_gap": 5, "sites_by_unpaired_electrons": {"2": 6}, "sites_by_element_with_most_spin": {"Cr": 6}, "spin_on_the_added_Cr_where_the_state_has_unpaired_electrons": {"mean": 1.93, "standard_deviation": 0.01, "sites": 6}, "bonds_of_the_added_Cr": {"O": {"mean_number": 5.0, "mean_length_angstrom": 1.86}}, "formation_energy_in_r2scan_ev": {"mean": 1.47, "standard_deviation": 0.33, "sites": 6}}, {"charge": "0", "sites_by_where_its_carriers_lie": {"on or beside the defect": 6}, "sites_where_it_is_the_lowest_of_the_charges_tried_somewhere_in_the_gap": 6, "sites_by_unpaired_electrons": {"3": 6}, "sites_by_element_with_most_spin": {"Cr": 6}, "spin_on_the_added_Cr_where_the_state_has_unpaired_electrons": {"mean": 2.79, "standard_deviation": 0.02, "sites": 6}, "bonds_of_the_added_Cr": {"O": {"mean_number": 5.3, "mean_length_angstrom": 1.97}}, "formation_energy_in_r2scan_ev": {"mean": 2.64, "standard_deviation": 0.17, "sites": 6}}, {"charge": "−1", "sites_by_where_its_carriers_lie": {"on or beside the defect": 6}, "sites_where_it_is_the_lowest_of_the_charges_tried_somewhere_in_the_gap": 6, "sites_by_unpaired_electrons": {"4": 6}, "sites_by_element_with_most_spin": {"Cr": 6}, "spin_on_the_added_Cr_where_the_state_has_unpaired_electrons": {"mean": 3.63, "standard_deviation": 0.02, "sites": 6}, "bonds_of_the_added_Cr": {"O": {"mean_number": 5.0, "mean_length_angstrom": 2.08}}, "formation_energy_in_r2scan_ev": {"mean": 5.8, "standard_deviation": 0.38, "sites": 6}}], "film": {"cells": 6, "atoms_in_a_cell": {"Al": 20, "O": 70, "Zr": 20}, "atoms_of_all_its_cells_by_number_of_bonds_in_r2scan": {"Al": {"4": 47, "5": 56, "6": 17}, "O": {"2": 7, "3": 295, "4": 111, "5": 7}, "Zr": {"5": 6, "6": 38, "7": 58, "8": 18}}, "density_in_r2scan_rvv10_g_per_cm3": 4.6, "static_dielectric_constant_in_r2scan": 15.85, "electronic_dielectric_constant_in_r2scan": 3.96, "gap_in_hse06_ev": 5.27, "gap_in_r2scan_ev": 4.08, "cells_found_to_trap_one_hole_stably_with_nothing_added_in_hse06": "6 of 6", "level_of_that_hole_above_valence_edge_in_hse06_ev": {"mean": 0.92, "standard_deviation": 0.11, "sites": 6}, "cells_found_to_trap_one_electron_stably_with_nothing_added_in_hse06": "6 of 6", "level_of_that_electron_above_valence_edge_in_hse06_ev": {"mean": 4.69, "standard_deviation": 0.18, "sites": 6}}, "run_times": ["a batch of r²SCAN relaxations in our DFT code, 123 runs (110 atoms): 10 to 717 s each on 16 vCPUs (AMD EPYC, Intel Xeon).", "a batch of HSE06 relaxations in our DFT code, 49 runs (110 atoms): 33 to 698 s each on 16 vCPUs (AMD EPYC).", "a batch of HSE06 single points in our DFT code, 6 runs (110 atoms): 345 to 669 s each on 16 vCPUs (AMD EPYC).", "a further HSE06 relaxation in our DFT code, 11 runs (110 atoms): 107 to 1,145 s each on 16 vCPUs (Intel Xeon).", "a further HSE06 relaxation in our DFT code, 12 runs (110 atoms): 240 to 1,817 s each on 8 vCPUs (Intel Xeon).", "a further r²SCAN relaxation in our DFT code, 4 runs (110 atoms): 35 to 118 s each on 16 vCPUs (Intel Xeon).", "a further r²SCAN relaxation in our DFT code, 8 runs (110 atoms): 54 to 121 s each on 8 vCPUs (Intel Xeon).", "a further HSE06 single point in our DFT code, 2 runs (110 atoms): 451 to 697 s each on 8 vCPUs (Intel Xeon).", "a further HSE06 single point in our DFT code (110 atoms): 86 s on 16 vCPUs (Intel Xeon)."]}